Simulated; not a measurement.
{"material": "amorphous La₂Sr₂O₅ on 4H-SiC", "family": "amorphous insulators on GaN and silicon carbide", "design": {"channel": "4H-SiC", "host": "La", "guest": "Sr", "share": 0.5, "nitrogen": 0}, "what": "one cell of amorphous La₂Sr₂O₅", "formula": "La22Sr22O55", "method": "Quenched from the melt with the learned potential PET-MAD, which also gave the vibrations, and relaxed with its cell in r²SCAN (our DFT code). The gap with vibrations is from one snapshot, so its difference from the gap at rest is noisy. A gap is at Γ. It passes over one filled level for every 20 anions, and up to as many empty ones that are spread over fewer than ten atoms. The optical permittivity is from r²SCAN in VASP.", "check_against_measurements": {"summary": "Barriers for holes were compared with 18 photoemission values from three groups, mostly of simple oxides on GaN. A change of insulator within one group's values was 0.63 eV off, against 1.03 eV for predicting no change, but among the metal oxides alone it was hardly better than predicting no change. Barriers for electrons failed the same check (1.6 eV off, no better than no change), and oxynitrides, the interface's own dipole and the other properties are unchecked.", "properties": {"barrier for holes": {"bar": "missed, with an error in a change of 0.63 eV, where 0.5 was allowed and predicting no change gives 1.03", "least_change_taken_as_resolved": "0.65 eV"}}, "failed": {"barrier for electrons": "an error in a change of 1.63 eV, against a bar of 0.50 and 1.60 for predicting no change"}}, "known_limit": "Against 12 measured cases on GaN and SiC, ten of this method's conduction edges were within about 0.8 eV, as often high as low. MgO's was about 3 eV too low, and that of an oxide of Al and Ti 1.5 eV too high. So a change in the barrier for electrons between insulators was no better than predicting none.", "caveats": ["By our own rule, a cell is partly crystallised if its cations' strongest Bragg peak is over half a perfect crystal's. Glassy ones have 0.15 to 0.4 of it, and some lie between.", "The hybrid's gaps of these glasses can miss those of real films by about 2 eV either way. Silica's is 9.9 eV against a measured 8.9 (Afanas'ev and Stesmans, 2000), and MgO's barriers on GaN are 2.3 eV for holes and 0.1 for electrons, against a measured 1.2 and 2.8 (Supardan and colleagues, 2019)."], "quench_ps": 13.8, "partly_crystallised": false, "density_g_cm3": 5.019, "optical_permittivity_zz": 3.625, "gap_ev": {"r2scan": 2.925, "hse06": 3.861, "dielectric_dependent_pbe0": 4.802, "dielectric_dependent_pbe0_with_vibrations": 4.567}, "cations": {"La": {"anions_around": 5.591, "median_bond_angstrom": 2.415}, "Sr": {"anions_around": 5.455, "median_bond_angstrom": 2.505}}, "largest_force_left_ev_angstrom": 0.03, "structure_from_learned_potential": {"lattice_angstrom": [[12.497, 0.0, 0.0], [0.0, 12.497, 0.0], [0.0, 0.0, 12.497]], "sites_fractional": [["La", 0.7359, 0.1767, 0.9079], ["O", 0.6813, 0.2267, 0.7417], ["O", 0.1973, 0.1088, 0.3557], ["Sr", 0.165, 0.5496, 0.1019], ["La", 0.5008, 0.2265, 0.6819], ["Sr", 0.0134, 0.8476, 0.5214], ["Sr", 0.3107, 0.6527, 0.9134], ["La", 0.4892, 0.9144, 0.8779], ["O", 0.7728, 0.7608, 0.1551], ["O", 0.4073, 0.0701, 0.6882], ["O", 0.6046, 0.0512, 0.9558], ["La", 0.6229, 0.3771, 0.171], ["O", 0.8661, 0.0705, 0.8087], ["Sr", 0.0555, 0.3227, 0.9638], ["O", 0.4177, 0.5894, 0.0611], ["Sr", 0.3032, 0.0137, 0.5111], ["La", 0.0158, 0.5836, 0.7922], ["O", 0.2379, 0.5711, 0.2972], ["La", 0.7828, 0.3896, 0.7173], ["Sr", 0.7861, 0.5902, 0.256], ["O", 0.4454, 0.9244, 0.4072], ["O", 0.1646, 0.4906, 0.899], ["Sr", 0.0568, 0.1907, 0.4509], ["O", 0.3612, 0.0367, 0.9551], ["Sr", 0.5153, 0.5469, 0.6507], ["La", 0.5668, 0.7018, 0.0957], ["Sr", 0.2793, 0.7511, 0.3689], ["O", 0.3223, 0.8344, 0.841], ["Sr", 0.8729, 0.872, 0.7663], ["La", 0.0035, 0.4086, 0.2633], ["La", 0.2838, 0.2605, 0.2436], ["O", 0.644, 0.4805, 0.7987], ["Sr", 0.5588, 0.1021, 0.3563], ["O", 0.1297, 0.0082, 0.0728], ["La", 0.4423, 0.9264, 0.2226], ["La", 0.1005, 0.9821, 0.2537], ["O", 0.8863, 0.2169, 0.0179], ["La", 0.0006, 0.1272, 0.7026], ["O", 0.0213, 0.7613, 0.7089], ["O", 0.1491, 0.7242, 0.01], ["La", 0.4632, 0.1786, 0.0304], ["O", 0.3731, 0.3736, 0.3531], ["O", 0.9858, 0.8659, 0.3364], ["O", 0.9112, 0.9925, 0.5976], ["O", 0.7398, 0.7357, 0.3995], ["Sr", 0.7583, 0.1165, 0.6044], ["La", 0.2713, 0.1058, 0.8128], ["O", 0.6591, 0.5497, 0.0325], ["O", 0.162, 0.4944, 0.6427], ["O", 0.9343, 0.2416, 0.3284], ["Sr", 0.9522, 0.7367, 0.0514], ["Sr", 0.8175, 0.183, 0.196], ["Sr", 0.7265, 0.9211, 0.0477], ["O", 0.1606, 0.0383, 0.6677], ["O", 0.4688, 0.7306, 0.2588], ["Sr", 0.0061, 0.4359, 0.5508], ["La", 0.777, 0.6144, 0.5349], ["O", 0.0987, 0.1719, 0.8566], ["O", 0.5947, 0.1886, 0.5247], ["O", 0.653, 0.256, 0.3026], ["O", 0.4441, 0.8442, 0.0473], ["O", 0.1252, 0.3633, 0.4153], ["O", 0.6447, 0.9683, 0.2382], ["O", 0.4125, 0.6053, 0.4757], ["O", 0.253, 0.8785, 0.2207], ["O", 0.1416, 0.3465, 0.1477], ["La", 0.8039, 0.879, 0.2938], ["O", 0.919, 0.4046, 0.845], ["La", 0.2723, 0.475, 0.4761], ["La", 0.2745, 0.4107, 0.7669], ["O", 0.8885, 0.543, 0.6623], ["La", 0.4119, 0.5392, 0.246], ["O", 0.8772, 0.6407, 0.8994], ["La", 0.9744, 0.049, 0.9898], ["O", 0.8909, 0.5055, 0.4076], ["O", 0.6261, 0.7921, 0.9293], ["O", 0.9011, 0.2619, 0.5894], ["Sr", 0.5437, 0.7516, 0.434], ["O", 0.8927, 0.8913, 0.9498], ["O", 0.6618, 0.6933, 0.6624], ["Sr", 0.7885, 0.3366, 0.416], ["O", 0.9732, 0.5502, 0.1333], ["O", 0.4185, 0.12, 0.2054], ["O", 0.6843, 0.4531, 0.5546], ["O", 0.383, 0.262, 0.8476], ["Sr", 0.5399, 0.3732, 0.4458], ["O", 0.5969, 0.5118, 0.2959], ["O", 0.8948, 0.0069, 0.1618], ["La", 0.2493, 0.878, 0.0286], ["O", 0.2028, 0.8503, 0.5105], ["O", 0.426, 0.3459, 0.1225], ["La", 0.7039, 0.6478, 0.8436], ["O", 0.3987, 0.5317, 0.8015], ["O", 0.8097, 0.3948, 0.1973], ["Sr", 0.5076, 0.4447, 0.9424], ["O", 0.4056, 0.3769, 0.6068], ["Sr", 0.8376, 0.4665, 0.0135], ["Sr", 0.1955, 0.8416, 0.699], ["O", 0.6226, 0.2862, 0.0035]]}, "structure_after_r2scan": {"lattice_angstrom": [[12.225, -0.403, -0.5], [-0.403, 12.51, 0.444], [-0.5, 0.444, 12.734]], "sites_fractional": [["La", 0.7461, 0.1646, 0.9212], ["O", 0.6989, 0.2079, 0.7396], ["O", 0.2388, 0.1302, 0.3817], ["Sr", 0.1985, 0.5503, 0.1539], ["La", 0.4995, 0.2118, 0.6981], ["Sr", 0.9635, 0.8686, 0.5193], ["Sr", 0.304, 0.6304, 0.917], ["La", 0.4629, 0.908, 0.8768], ["O", 0.7821, 0.7626, 0.1299], ["O", 0.38, 0.0467, 0.7144], ["O", 0.6057, 0.0369, 0.9391], ["La", 0.5775, 0.3834, 0.1824], ["O", 0.8868, 0.0582, 0.8659], ["Sr", 0.0629, 0.3635, 0.9464], ["O", 0.4069, 0.5857, 0.1115], ["Sr", 0.3466, 0.03, 0.52], ["La", 0.9997, 0.6073, 0.78], ["O", 0.2563, 0.5703, 0.3365], ["La", 0.7816, 0.3932, 0.7096], ["Sr", 0.7976, 0.5749, 0.2248], ["O", 0.4334, 0.9077, 0.4145], ["O", 0.1561, 0.5115, 0.8411], ["Sr", 0.0202, 0.1482, 0.4351], ["O", 0.3344, 0.023, 0.958], ["Sr", 0.5069, 0.5356, 0.6371], ["La", 0.5684, 0.6934, 0.082], ["Sr", 0.2879, 0.743, 0.4205], ["O", 0.2957, 0.8146, 0.8531], ["Sr", 0.97, 0.8922, 0.815], ["La", 0.9825, 0.3549, 0.2179], ["La", 0.2837, 0.2393, 0.2074], ["O", 0.6531, 0.4735, 0.8056], ["Sr", 0.528, 0.0921, 0.3572], ["O", 0.1485, 0.0954, 0.1575], ["La", 0.4542, 0.8986, 0.2218], ["La", 0.1647, 0.9733, 0.3063], ["O", 0.9077, 0.2489, 0.0358], ["La", 0.9746, 0.1516, 0.7206], ["O", 0.0326, 0.7751, 0.6924], ["O", 0.1567, 0.6905, 0.0202], ["La", 0.4715, 0.15, 0.0277], ["O", 0.3903, 0.3766, 0.316], ["O", 0.98, 0.9576, 0.3387], ["O", 0.9083, 0.0377, 0.588], ["O", 0.7911, 0.784, 0.4307], ["Sr", 0.7405, 0.1311, 0.5748], ["La", 0.2552, 0.1189, 0.8209], ["O", 0.6405, 0.529, 0.0526], ["O", 0.1891, 0.479, 0.5859], ["O", 0.8895, 0.2129, 0.3185], ["Sr", 0.9657, 0.711, 0.0499], ["Sr", 0.7487, 0.1677, 0.1947], ["Sr", 0.7586, 0.8928, 0.9779], ["O", 0.1092, 0.0227, 0.7406], ["O", 0.5539, 0.746, 0.2628], ["Sr", 0.0017, 0.447, 0.5283], ["La", 0.7586, 0.6025, 0.4982], ["O", 0.1238, 0.2558, 0.8031], ["O", 0.5385, 0.1485, 0.5375], ["O", 0.6242, 0.2526, 0.3186], ["O", 0.4427, 0.8364, 0.0508], ["O", 0.0819, 0.3437, 0.3941], ["O", 0.6524, 0.9878, 0.2863], ["O", 0.4564, 0.6427, 0.4727], ["O", 0.2626, 0.8424, 0.2273], ["O", 0.1499, 0.3578, 0.1341], ["La", 0.7988, 0.8892, 0.267], ["O", 0.9055, 0.446, 0.8521], ["La", 0.2548, 0.4103, 0.44], ["La", 0.2616, 0.411, 0.741], ["O", 0.887, 0.5476, 0.6363], ["La", 0.452, 0.5788, 0.3048], ["O", 0.8717, 0.7205, 0.873], ["La", 0.9904, 0.0733, 0.0545], ["O", 0.8753, 0.5247, 0.3981], ["O", 0.6028, 0.7763, 0.9038], ["O", 0.886, 0.2798, 0.5883], ["Sr", 0.5872, 0.7974, 0.4649], ["O", 0.0365, 0.9022, 0.0025], ["O", 0.6558, 0.6874, 0.6371], ["Sr", 0.7849, 0.3473, 0.3911], ["O", 0.9605, 0.5268, 0.1267], ["O", 0.418, 0.0891, 0.1924], ["O", 0.6643, 0.4366, 0.5628], ["O", 0.4044, 0.2542, 0.8419], ["Sr", 0.5305, 0.3398, 0.453], ["O", 0.6253, 0.5003, 0.323], ["O", 0.8208, 0.0181, 0.1055], ["La", 0.2277, 0.8608, 0.0322], ["O", 0.1913, 0.8883, 0.4941], ["O", 0.4173, 0.3056, 0.0841], ["La", 0.6952, 0.6581, 0.8108], ["O", 0.4018, 0.5273, 0.7985], ["O", 0.7811, 0.3818, 0.1981], ["Sr", 0.5092, 0.4175, 0.9241], ["O", 0.4015, 0.351, 0.5991], ["Sr", 0.7967, 0.4282, 0.0087], ["Sr", 0.2033, 0.8686, 0.688], ["O", 0.6422, 0.2662, 0.0244]]}, "run_times": ["r²SCAN and HSE06 on the channel's crystal in our DFT code (8 atoms): 8 s on 16 vCPUs (Intel Xeon).", "melt, quench and vibrations of the glass with PET-MAD, 6 runs (99 atoms): 923 to 1,396 s each on 4 vCPUs (AMD EPYC, Intel Xeon).", "r²SCAN relaxation of the glass in our DFT code, 6 runs (99 atoms): 155 to 805 s each on 16 vCPUs (AMD EPYC, Intel Xeon).", "levels of the glass in our DFT code, once with HSE06 and twice with dielectric-dependent PBE0, 6 runs (99 atoms): 366 to 593 s each on 16 vCPUs (AMD EPYC).", "melt and quench of the insulator on the channel with PET-MAD, 10 runs (270 atoms): 919 to 2,736 s each on 16 vCPUs (AMD EPYC, Intel Xeon).", "r²SCAN relaxation of the stack in our DFT code, 10 runs (366 atoms): 304 to 736 s each on 16 vCPUs (AMD EPYC, Intel Xeon)."]}